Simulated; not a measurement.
{"formula": "RbK2TlBr4", "space_group": "P2/m", "property": "refractive index and optical absorption", "method": {"name": "r²SCAN+rVV10 by independent particles, moved to HSE06's gap, without excitons, local fields, phonons or spin–orbit coupling", "program": "dft", "known_error": "In our tests on 54 crystals with direct gaps over 1.2 eV, it missed the refractive index measured below the gap by 3% on average, while Abbe numbers were about a quarter too high, and absorption near the edge was often only half the measured."}, "notes": ["If p, d or f levels of Tl form a band edge, spin–orbit coupling mixes them, which can shrink the spread between polarisations.", "The onsets share the error of HSE06's gap. In our tests on ten halides of Tl or Pb, HSE06 without spin–orbit coupling missed the measured gap by 0.3 eV on average, either way.", "In our tests on five halides of Tl or Pb, HSE06's gap with the coupling was 0.4 to 1.0 eV narrower than the measured one.", "Coordinates of k are in the reciprocal axes of the conventional cell.", "The remaining notes are on the crystal's structure and ground state.", "Without spin–orbit coupling, the gap in r²SCAN+rVV10 of a halide of Tl or Pb is typically about 10% too narrow.", "With spin–orbit coupling a gap in r²SCAN+rVV10 is usually too narrow, so it needn't be nearer the real one than the gap without."], "caution": "Some of these results are doubtful; see the notes after them.", "structure": {"cell": {"a": 8.094, "b": 4.677, "c": 8.161, "beta": 109.3}, "sites": [["Rb", "1a", 0, 0, 0], ["K", "1f", 0, 0.5, 0.5], ["K", "1g", 0.5, 0, 0.5], ["Tl", "1e", 0.5, 0.5, 0], ["Br", "2m", 0.2504, 0, 0.7415], ["Br", "2n", 0.2572, 0.5, 0.2607]], "relaxed_in": "r²SCAN+rVV10", "starting_structure": "a calculated one from the Alexandria database"}, "values": {"refractive_index_at_long_wavelengths": 1.75, "electronic_permittivity": 3.07, "refractive_index_at_589_nm": 1.79, "birefringence_at_long_wavelengths": 0.009, "birefringence_at_589_nm": 0.01, "abbe_number": 25, "onset_of_direct_absorption_at_1_per_μm_eV": 4.74, "onset_above_band_gap_eV": 0.09, "onset_of_direct_absorption_at_10_per_μm_eV": 5.2, "direct_absorption_at_589_nm_per_μm": 0, "efficiency_of_an_ideal_solar_cell_0.5_μm_thick_by_direct_absorption_percent": 0.0}, "ground_state": {"method": "r²SCAN+rVV10", "program": "dft", "energy_above_hull_meV_per_atom": 11, "magnetic_order": "none"}, "notes_on_the_results": {"notes": ["Every transition is moved up by 0.52 eV, which makes the least direct gap 4.70 eV, as in HSE06. The band gap in HSE06 is 4.65 eV, and without phonons nothing is absorbed between the two.", "The transition across r²SCAN+rVV10's least direct gap, at the zone-boundary point k = (0.5, 0, 0), is allowed: its Kane energy 2|p|²/m is 1.37 eV, as a mean over polarisations.", "Some polarisation reaches 1 per μm at 4.70 eV, and at 5.14 eV all of them do, a spread of 0.43 eV. The first polarisation lies nearly perpendicular to the bc plane and the last along b, 90° apart.", "Up to 12 eV, the mean ε₂, smoothed by 0.1 eV, has peaks of 4.8 at 6.4 eV and 3.4 at 9.6 eV.", "Spin–orbit coupling, which is left out, narrows the least direct gap by 0.26 eV, and may move the onsets by as much."]}, "run_times": {"this_property": ["HSE06 single point with band energies (8 atoms, 16 k-points, bands at 1 k-point): 16 s on 16 vCPUs (Intel Xeon).", "r²SCAN+rVV10 single point with independent-particle optics (8 atoms, 54 k-points, 84 bands, k·p interpolation between the k-points): 50 s on 4 vCPUs (Intel Xeon).", "r²SCAN+rVV10 single point with independent-particle optics (8 atoms, 54 k-points, 1 k-point for the optics, 24 empty bands): 30 s on 4 vCPUs (Intel Xeon).", "Together these used 9.6 vCPU-minutes."]}}